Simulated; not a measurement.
{"formula": "MgTiF5", "space_group": "C2/c", "property": "effective masses", "method": {"name": "r²SCAN+U without spin–orbit coupling or phonons, as the bare bands' conductivity masses, averaged over each edge's carriers at 300 K", "program": "The DFT code and BoltzTraP2 26.3.1"}, "notes": ["A carrier's mass is the harmonic mean over directions.", "The distance to the next band is the least at one k-point, among the states within 0.1 eV of the edge.", "The moments are held in their order, which a real crystal may have lost at 300 K. Another order, even of nearly the same energy, can halve or double a heavy mass.", "Values are capped at 50 mₑ. A heavier mass is only rough, and the interpolation's noise can make it far too light.", "These masses can depend strongly on the U, and with the same U two codes differed by a quarter in one of our tests. Real carriers in such a crystal may hop as small polarons, which are left out.", "Coordinates of k are in the reciprocal axes of the conventional cell.", "The remaining notes are on the crystal's structure and ground state.", "In our tests on five chlorides and bromides, the gap in r²SCAN with a U was up to 1.5 eV too narrow. We have tested no fluoride, whose gap may be several eV too narrow.", "r²SCAN+U can choose the wrong magnetic order, or give one to a crystal that really has none.", "A U can give moments to a compound with one d electron that really has none, as it does the metal SrVO₃, and VO₂, whose ions really pair."], "caution": "Some of these results are doubtful; see the notes after them.", "structure": {"cell": {"a": 8.509, "b": 6.25, "c": 7.399, "beta": 115.95}, "sites": [["Mg", "4e", 0, 0.4729, 0.25], ["Ti", "4a", 0, 0, 0], ["F", "4e", 0, 0.1369, 0.25], ["F", "8f", 0.0202, 0.3094, 0.9509], ["F", "8f", 0.2466, 0.0364, 0.6354]], "relaxed_in": "r²SCAN+U (U = 1.4 eV on Ti)", "starting_structure": "a calculated one from the Alexandria database"}, "values": {"electron_mass_mₑ": "over 50", "electron_masses_by_direction_mₑ": {"along c": 20, "normal to the bc plane": "over 50", "along b": "over 50"}, "electron_density_of_states_mass_mₑ": 30, "effective_density_of_conduction_states_at_300_K_per_cm3": 4.1e+21, "conduction_bottom_at": "zone-boundary point k = (0.5, 0.5, 0)", "distance_to_the_next_conduction_band_of_its_spin_eV": 0.12, "hole_mass_mₑ": "over 50", "hole_masses_by_direction_mₑ": {"along c": 30, "along b": "over 50", "normal to the bc plane": "over 50"}, "hole_density_of_states_mass_mₑ": 32, "effective_density_of_valence_states_at_300_K_per_cm3": 4.6e+21, "valence_top_at": "zone-boundary point k = (0.5, 0.5, −0.5)", "distance_to_the_next_valence_band_of_its_spin_eV": "over 3"}, "ground_state": {"method": "r²SCAN+U", "program": "dft", "energy_above_hull_meV_per_atom": 41, "magnetic_order": "antiferromagnetic", "kind_of_order_is_decided_in_this_method": false}, "notes_on_the_results": {"notes": ["Electrons, whose edge lies at the zone-boundary point k = (0.5, 0.5, 0): 20.3 mₑ along c, 190 normal to the bc plane and 290 along b, with a harmonic mean of 52. Their density-of-states mass, with all bands and valleys, is 29.8 mₑ. At the edge's own wavevector, the next band of its spin lies 0.26 eV higher. Among the states within 0.1 eV of the edge, that vertical distance falls to about 0.12 eV.", "Holes, whose edge lies at the zone-boundary point k = (0.5, 0.5, −0.5): 29.5 mₑ along c, 410 along b and 580 normal to the bc plane, with a harmonic mean of 79. Their density-of-states mass, with all bands and valleys, is 32.4 mₑ. At the edge's own wavevector, the next band of its spin lies 4.00 eV lower. Among the states within 0.1 eV of the edge, that vertical distance falls to about 3.79 eV.", "HSE06 puts the conduction bottom at zone-boundary point k = (1, 0, 0), so the electrons' masses may differ from these.", "The remaining notes are on the crystal's structure and ground state.", "The magnetic order is undecided, since the lowest states are too close to rank with confidence.", "The gap depends on the order: in r²SCAN+U and on the same k-points, another state, with a net moment of 1.0 μB per formula unit, has a gap that is 0.20 eV narrower."], "on_the_method": {"known_error": "We have no test on magnets or on bands as narrow as its electrons' and holes', whose masses depend strongly on the functional and the U, and whose real carriers often hop as small polarons."}}, "run_times": {"this_property": ["r²SCAN+U single point with band energies, 4 runs (14 atoms, 245 k-points, spin-polarised): from 24 s (bands at 60 k-points) to 39 s (bands at 320 k-points) on 16 vCPUs (AMD EPYC), summing to 2.1 min.", "BoltzTraP2, band interpolation and Boltzmann transport (14 atoms, 6 bands, 172 irreducible k-points): 5 s on 4 vCPUs (AMD EPYC).", "Together these used 34 vCPU-minutes."]}}